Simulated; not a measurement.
{"formula": "La2YGaC", "space_group": "P4/mmm", "property": "optical response and colour of a metal", "method": {"name": "r²SCAN", "program": "dft", "known_error": "In our tests on 21 metals, its reflectance near 633 nm missed the measured one by 4 percentage points in the median, but by 19 to 28 in copper, TiN and AuAl₂, and in an earlier test by 38 in VN."}, "notes": ["The spectrum is that of independent particles, without local fields or spin–orbit coupling. The free electrons' damping isn't calculated, but taken as 0.1 eV. The transitions between bands are smeared by 0.1 eV, and their lifetimes, which would smooth peaks and dips, are left out.", "A reflectance is a flat surface's at normal incidence, and the colour is that of its mirror reflection in daylight. They and ε are means over polarisations. The film is free-standing and has that mean ε, and the sunlight is AM1.5G. The sphere is far smaller than the wavelength, and a value for a range is a mean over photon energy.", "r²SCAN misplaces the f levels of La, so the transitions from or to them are unreliable.", "The lowest plasmon is taken as the first energy at which ε₁ rises through zero with an ε₂ under 2, or under 5 if that zero is sharp. The strongest peak of energy loss can lie far higher."], "values": {"unscreened_plasma_energy_of_free_electrons_eV": 1.72, "least_unscreened_plasma_energy_over_polarisations_eV": 1.66, "polarisation_of_plasmon_and_onset": "none, as they are those of the mean ε", "lowest_plasmon_eV": 7.67, "interband_onset_eV": null, "reflectance_percent": {"450 nm": 48, "550 nm": 51, "633 nm": 49, "650 nm": 49}, "permittivity_at_633_nm": {"ε1": 3.1, "ε2": 17}, "interband_ε2": {"0.5 eV": 29, "0.75 eV": 23, "1 eV": 22, "1.25 eV": 25, "1.5 eV": 24, "2 eV": 17, "3 eV": 11, "5 eV": 6.7}, "colour_CIELAB": {"L*": 76, "a*": -1, "b*": 3, "C*": 3}, "sunlight_absorbed_by_an_opaque_piece_percent": 50, "daylight_through_a_10_nm_film_percent": 27, "width_of_hyperbolic_range_eV": 0.0, "absorption_of_a_small_sphere_in_water_um2_per_um3": {"400 to 700 nm": 18, "700 to 1350 nm": 5.1}, "mean_interband_ε2_from_800_to_2500_nm": 24}, "structure": {"cell": {"a": 5.19, "c": 4.897}, "sites": [["La", "2e", 0, 0.5, 0.5], ["Y", "1a", 0, 0, 0], ["Ga", "1c", 0.5, 0.5, 0], ["C", "1b", 0, 0, 0.5]], "relaxed_in": "r²SCAN", "starting_structure": "a calculated one from the Alexandria database"}, "ground_state": {"method": "r²SCAN", "program": "dft", "energy_above_hull_meV_per_atom": 85, "magnetic_order": "none"}, "notes_on_the_results": {"notes": ["The free electrons' plasma energy is 1.72 eV (1.8 across c and 1.7 along c). The mean ε₁ first rises through zero at 0.31 eV, but with an ε₂ of 44 that is too damped to count as a plasmon. The lowest zero that is sharp, or has little loss, is the plasmon at 7.67 eV. By axis, the lowest plasmons are: 7.58 eV (a zero at 0.33 eV is too damped) across c and 7.83 eV (a zero at 0.29 eV is too damped) along c.", "Up to 8 eV, the mean ε₂ of the transitions between bands has a local peak of 11 at 4.6 eV. It is already over 1 at 0.3 eV, the lowest energy that is looked at, so no onset is given. A clear window, in which it stays under 1 just above the plasmon, is looked for only where the plasmon lies under 5 eV.", "At 633 nm, depending on the polarisation, it reflects 50% across c and 45% along c, a contrast of 5 points.", "The absorption of a small sphere of it in water has no strong, clear peak between 0.5 and 5 eV, but rises to 78 μm² per μm³ by 5 eV. The sphere's plasmon needs ε₁ near −3.5 and a small ε₂.", "From 2.15 eV to 2.60 eV, ε₁ is negative for one polarisation and positive for another, and that is the widest of several such stretches. But to count as hyperbolic it has to be larger in size than ε₂ in both, and no such range is 0.05 eV wide. Within that stretch it comes nearest at 2.44 eV, where ε is −2.7 + 13i across c and 3.1 + 14i along c."]}, "run_times": {"this_property": ["r²SCAN single point with independent-particle optics (5 atoms, 432 k-points, 93 bands, k·p interpolation between the k-points): 46 s on 4 vCPUs (Intel Xeon)."]}}